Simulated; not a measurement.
{"formula": "LiGaSi2O6", "space_group": "C2/c", "property": "doping limits", "method": {"name": "r²SCAN supercells of the charged native defects, at one k-point, corrected for their size, and set against HSE06's band edges", "program": "VASP 6.6.1, with our DFT code for the band edges and the permittivity, and pydefect 0.10.1 for the correction", "known_error": "Where two crystals' limits differed by 0.75 eV or more, the one with the lower value had reached the higher measured carrier density in 26 of 26 p-type pairs, mostly against three oxides, and 36 of 47 n-type ones, and in wide gaps the limits can be too hopeful by 0.7 eV or more."}, "notes": ["The limits are from vacancies of Li, Ga, Si and O; interstitial Li, Ga, Si and O; the antisites O on Li, O on Ga, O on Si, Li on O, Ga on O, Ga on Li, Si on O, Si on Li, Si on Ga, Li on Ga, Li on Si and Ga on Si. Net charges are in brackets, with any spin. With its electrons paired, each is taken at its usual charges, or, if it has none, at growing charges of both signs, up to one that is too great for it, and beyond 4 only as far as its ions' full charges lead. Unpaired electrons are tried where one of those states has a level for them. A listed state needn't be the defect's stable one anywhere in the gap, and at a high charge may include carriers that the host traps beside it. The supercell has 80 atoms, and its images lie 9.6 Å apart. There, at one mean-value k-point, away from Γ, VASP relaxed 186 defect structures with PBEsol, and then, with r²SCAN, each defect's best at each charge that it held. A relaxation stops, often at its first step in the second functional, once it is predicted to gain under 4 meV more in the first or 8 meV in the second, and that gain is counted. One that runs out of steps may have up to 50 meV left. The size correction (after Kumagai and Oba) uses a static permittivity of 7.3 to 9.6 by axis.", "A limit is the Fermi level at which the first of these native defects costs nothing, and says nothing of whether a dopant dissolves or is shallow.", "The remaining notes are on the crystal's structure and ground state.", "The gap in r²SCAN is typically 20 to 30% too narrow, by our tests."], "caution": "Some of these results are doubtful; see the notes after them.", "values": {"host_band_gap_eV": 6.51, "p_type_limit_above_valence_band_eV": 1.58, "n_type_limit_below_conduction_band_eV": 1.57, "growth_for_these_limits": "the best for each doping", "are_only_lower_bounds": true}, "structure": {"cell": {"a": 9.563, "b": 8.594, "c": 5.274, "beta": 110.34}, "sites": [["Li", "4e", 0, 0.243, 0.25], ["Ga", "4e", 0, 0.5987, 0.25], ["Si", "8f", 0.2026, 0.0912, 0.7383], ["O", "8f", 0.114, 0.4159, 0.1444], ["O", "8f", 0.133, 0.2616, 0.6707], ["O", "8f", 0.1432, -0.0034, 0.4537]], "relaxed_in": "r²SCAN", "starting_structure": "a measured one from the Crystallography Open Database"}, "ground_state": {"method": "r²SCAN", "program": "our DFT code", "energy_above_hull_meV_per_atom": 13, "magnetic_order": "none"}, "notes_on_the_results": {"notes": ["The perfect crystal gains by a distortion that a defect or a carrier set off in another calculation, so it is probably unstable at 0 K, and these numbers are for the undistorted form.", "Aligned by the mean electrostatic potential, HSE06's valence-band top lies 0.85 eV below r²SCAN's, and its conduction-band bottom 0.29 eV above r²SCAN's, whose gap is 5.38 eV with the supercell's settings. The chemical potentials are bounded by the crystal's competing phases, calculated in our DFT code with r²SCAN at 0 K, and by O₂ at 1000 K and 1 bar, with free energies from CODATA and the NIST-JANAF tables. Any lower form of its own formula is ignored. These energies put the crystal 13 meV per atom above its competing phases of other formulas, which is within the functional's error, so it is taken as level with them, which narrows the chemical potentials' range or fixes them.", "p-type limit: 1.58 eV, counted from the valence-band top into the gap. With the Fermi level there, interstitial Li (+) and Ga on Li (2+) cost nothing. This is with chemical potentials, counted from the elements at 0 K, of −3.31 eV for Li, −3.61 eV for Ga, −6.86 eV for Si and −1.10 eV for O, in equilibrium with O₂ gas at 1000 K and 1 bar, solid SiO₂ from the Materials Project and solid LiGaSiO₄ from the Materials Project.", "In that growth, with the Fermi level at the valence-band top, the formation energies, in the order in which the donors would pin it, are −1.58 eV for interstitial Li (+), −3.17 eV for Ga on Li (2+), −2.99 eV for the O vacancy (2+), −1.36 eV for Si on Ga (+), −4.03 eV for Li on O (3+), −3.28 eV for interstitial Ga (3+), −2.97 eV for Si on Li (3+), −2.40 eV for interstitial Si (4+), −2.64 eV for Ga on O (5+), −2.48 eV for Si on O (6+), −1.55 eV for Si on O (5+, spin 1/2), −1.01 eV for Ga on O (4+, spin 1/2), −0.71 eV for Ga on O (3+), 0.10 eV for Si on O (4+), 0.29 eV for interstitial Ga (2+, spin 1/2), 0.49 eV for Si on Li (2+, spin 1/2), 0.77 eV for interstitial Si (3+, spin 1/2), 0.81 eV for Li on O (2+, spin 1/2), 0.56 eV for Ga on Li (+, spin 1/2), 4.04 eV for Si on O (3+, spin 1/2), 1.55 eV for the O vacancy (+, spin 1/2), 5.16 eV for O on Si (3+, spin 1/2), 7.56 eV for O on Si (4+), 4.23 eV for Ga on O (2+, spin 1/2), 3.33 eV for O on Li (+), 3.34 eV for Li on O (+), 6.96 eV for O on Si (2+), 7.13 eV for Si on O (2+), 3.62 eV for interstitial Ga (+), 8.43 eV for O on Ga (2+, spin 3/2), 6.76 eV for O on Si (+, spin 1/2), 7.31 eV for Ga on O (+), 7.37 eV for O on Ga (+) and 11.57 eV for Si on O (+, spin 1/2). Where a defect costs more at a greater charge, by these energies it never takes that charge with the Fermi level in the gap. For a lower form of O on Si (4+), a lower form of Ga on O (5+), a lower form of Ga on O (4+, spin 1/2), a lower form of Si on O (4+) and a lower form of Si on O (6+) there is only a rough estimate from PBEsol, by which each would pin the Fermi level later. Interstitial Li (+) has 6 O at 2.01 to 2.26 Å and 1 Li at 2.42 Å, and one Li atom has moved 0.9 Å away from it.", "n-type limit: 1.57 eV, counted from the conduction-band bottom into the gap. With the Fermi level there, the Li vacancy (−) costs nothing. This is with chemical potentials, counted from the elements at 0 K, of −1.88 eV for Li, 0.00 eV for Ga, −1.83 eV for Si and −3.62 eV for O, in equilibrium with elemental Ga, solid SiO₂ from the Materials Project, solid LiGaSiO₄ from the Materials Project and solid Li₂Si₂O₅ from the Materials Project.", "In that growth, with the Fermi level at the conduction-band bottom, the formation energies, in the order in which the acceptors would pin it, are −1.57 eV for the Li vacancy (−), −2.88 eV for Li on Ga (2−), −0.92 eV for Ga on Si (−), −2.07 eV for the Ga vacancy (3−), −1.60 eV for Li on Si (3−), −1.55 eV for O on Li (3−), −1.96 eV for the Si vacancy (4−), −0.80 eV for interstitial O (2−), −0.78 eV for O on Ga (5−), 0.18 eV for Ga on Si (3−), 0.49 eV for the Si vacancy (3−, spin 1/2), 1.24 eV for O on Ga (4−, spin 1/2), 1.25 eV for O on Li (2−, spin 1/2), 1.70 eV for the Ga vacancy (2−, spin 1/2), 3.81 eV for O on Si (4−), 2.95 eV for O on Ga (3−), 3.57 eV for Ga on O (3−), 5.79 eV for Si on O (4−), 1.60 eV for Li on Ga (−, spin 1/2), 5.02 eV for O on Si (3−, spin 1/2), 5.60 eV for Li on O (3−), 3.79 eV for Ga on O (2−, spin 1/2), 5.69 eV for Si on O (3−, spin 1/2), 4.80 eV for Si on O (2−), 2.40 eV for interstitial O (−, spin 1/2), 5.88 eV for O on Ga (2−, spin 1/2), 5.99 eV for Li on O (2−, spin 1/2), 4.20 eV for Li on O (−), 8.43 eV for O on Si (2−), 4.26 eV for Ga on O (−), 4.46 eV for O on Li (−), 5.94 eV for Si on O (−, spin 1/2), 9.35 eV for O on Ga (−) and 11.65 eV for O on Si (−, spin 1/2). Where a defect costs more at a greater charge, by these energies it never takes that charge with the Fermi level in the gap. For O on Si (6−), a lower form of Li on O (3−) and Li on Si (2−) there is only a rough estimate from PBEsol, by which each would pin the Fermi level later. Around the Li vacancy (−), its 4 nearest O (at first 2.03 to 2.15 Å away) move about 0.15 Å outwards.", "HSE06 often falls short in a gap this wide. DD-RSH-CAM, a hybrid whose exact exchange follows the crystal's screening in r²SCAN, puts the band edges 8.8 eV apart, by our DFT code and without spin–orbit coupling. In oxides that is often 0.5 eV or more too wide. With its edges in place of HSE06's, the same defects would give a p-type limit of 3.21 eV and an n-type limit of 2.25 eV. That can't be trusted across so large a difference, but the limits from HSE06 are probably too hopeful.", "O on Li (3+), O on Li (2+), O on Ga (3+), O on Si (5+), Li on O (4+) and Si on O (7+) are left out, since each doesn't hold that charge here, and takes electrons from the valence band or from distant atoms. Ga on Si (2−) is left out, since it doesn't hold that charge here, and gives electrons to the conduction band or to distant atoms. Whether a defect holds a charge was tested only in PBEsol or r²SCAN, so a state that is left out might be held with the Fermi level between r²SCAN's band edge and HSE06's. A hole or an electron in a wide orbital that is made of a band's own states is taken to move with that band's edge from r²SCAN to HSE06. The formation energies above include that change, which is 1.69 eV for O on Ga (2+, spin 3/2) and 1.69 eV for O on Si (4+).", "Another form of this crystal is 1 meV per atom lower, so this one may be unstable to a distortion that this supercell can't hold."]}, "run_times": {"this_property": ["Our DFT code, r²SCAN single point (20 atoms, 48 k-points): 9 s on 4 vCPUs (AMD EPYC).", "Our DFT code, HSE06 single point with band energies (20 atoms, 30 k-points, bands at 1 k-point): 46 s on 16 vCPUs (AMD EPYC).", "Our DFT code, r²SCAN single point with band energies (20 atoms, 96 k-points, bands at 4 k-points): 13 s on 4 vCPUs (AMD EPYC).", "Our DFT code, r²SCAN DFPT Γ-point phonons, permittivity and Born charges with their ground state (20 atoms, 48 k-points, further k-points of its own for the field's response): 27 s on 16 vCPUs (AMD EPYC).", "pydefect, finite-size charge corrections, 257 runs: 2 to 3 s each on 4 vCPUs, summing to 9.2 min.", "Our DFT code, r²SCAN DFPT permittivity and Born charges with their ground state (20 atoms, 48 k-points, further k-points of its own for the field's response): 15 s on 16 vCPUs (AMD EPYC).", "Our DFT code, RPA@r²SCAN dielectric matrix at one q-point with its ground state (20 atoms, 3 k-points, 848 empty bands, 150 eV screening cutoff): 9 s on 16 vCPUs (AMD EPYC).", "Our DFT code, DD-RSH-CAM single point (20 atoms, 30 k-points): 39 s on 16 vCPUs (Intel Xeon).", "Our DFT code, DD-RSH-CAM's screened stand-in single point with band energies (20 atoms, 30 k-points, bands at 1 k-point): 56 s on 16 vCPUs (AMD EPYC).", "Its runs, timed or not, include those on the perfect crystal, and any on an element, but not those behind its hull of competing phases."]}}